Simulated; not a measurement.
{"formula": "Ba3SrNb2O9", "space_group": "P6_3/m", "property": "phonon spectrum", "method": {"name": "harmonic phonons by finite displacements in r²SCAN", "program": "The DFT code for the forces and phonopy 4.13 for the interpolation, with our own scripts for the force constants and sums", "known_error": "In our tests of r²SCAN on insulators without moments, the highest optical frequency at Γ, without any longitudinal shift, was typically 1.3% from the measured one (91 crystals) and the entropy at 298 K 1.2% (62), with nine in ten within about 6 and 4%, but one soft polar mode was 30% too low."}, "notes": ["The force constants are from frozen waves at 4 distinct wavevectors, on a superlattice that is at least 12 Å across.", "The LO–TO splitting is from Born charges and ε∞ found by perturbation theory with r²SCAN.", "The sums over the modes are given whether or not the crystal survives to each temperature, and leave out anharmonicity and thermal expansion.", "An instability between the calculated wavevectors could be missed, as could a weak one to a uniform strain.", "The Debye temperature is that of a Debye spectrum with the same mean frequency, and can lie far from the usual one, which rests on the sound waves.", "The dispersion's lines are in the reciprocal axes of the conventional cell, and run from Γ up to the wave that doubles the primitive cell. A point with * is interpolated, which is least sure for the lowest branches, and can make a real mode imaginary. At ζ = 0 the longitudinal modes have their shift for that direction.", "The remaining notes are on the crystal's structure and ground state.", "In a wide-gap oxide of Ti, V, Nb, Ta, Mo or W, the gap in r²SCAN is typically 0 to 15% below the measured edge of absorption, by our tests."], "structure": {"cell": {"a": 6.077, "c": 15.499}, "sites": [["Ba", "2a", 0, 0, 0.25], ["Ba", "4f", "1/3", "2/3", 0.122], ["Sr", "2b", 0, 0, 0], ["Nb", "4f", "1/3", "2/3", 0.654], ["O", "6h", 0.4754, 0.0425, 0.25], ["O", "12i", 0.1156, 0.354, 0.5993]], "relaxed_in": "r²SCAN", "starting_structure": "a measured one from the Crystallography Open Database"}, "values": {"has_imaginary_modes": false, "highest_frequency_cm-1": 807, "optical_frequencies_at_gamma_cm-1": [37, 37, 41, 45, 45, 47, 47, 67, 85, 86, 87, 96, 98, 98, 99, 99, 108, 108, 117, 117, 118, 123, 123, 127, 127, 133, 133, 147, 147, 150, 163, 172, 173, 173, 176, 177, 177, 182, 182, 203, 203, 219, 226, 249, 252, 270, 288, 292, 292, 298, 298, 300, 303, 303, 308, 308, 333, 333, 336, 336, 348, 370, 372, 421, 421, 422, 422, 432, 432, 432, 432, 495, 523, 524, 592, 637, 637, 640, 640, 642, 642, 645, 645, 751, 794, 799, 807], "frequencies_at_zone_boundary_cm-1": {"M": [17, 27, 39, 57, 59, 63, 65, 67, 70, 70, 73, 80, 80, 84, 84, 88, 90, 92, 96, 102, 106, 108, 117, 117, 123, 129, 135, 136, 145, 146, 156, 160, 165, 165, 173, 181, 181, 182, 188, 191, 192, 208, 212, 216, 223, 226, 227, 228, 270, 271, 284, 293, 299, 300, 301, 302, 323, 323, 332, 332, 340, 347, 354, 354, 408, 409, 428, 429, 431, 431, 437, 441, 455, 464, 469, 476, 489, 494, 642, 645, 646, 649, 660, 682, 734, 749, 764, 766, 784, 794], "A": [27, 27, 27, 27, 37, 37, 46, 46, 46, 46, 80, 80, 91, 91, 96, 96, 96, 96, 101, 101, 114, 114, 114, 114, 125, 125, 125, 125, 140, 140, 140, 140, 160, 160, 172, 172, 172, 172, 185, 185, 196, 196, 196, 196, 219, 219, 252, 252, 280, 280, 295, 295, 295, 295, 305, 305, 305, 305, 335, 335, 335, 335, 354, 354, 372, 372, 421, 421, 421, 421, 432, 432, 432, 432, 524, 524, 592, 592, 638, 638, 638, 638, 644, 644, 644, 644, 789, 789, 804, 804], "L": [33, 33, 43, 43, 60, 60, 65, 65, 69, 69, 76, 76, 82, 82, 88, 88, 91, 91, 99, 99, 112, 112, 117, 117, 128, 128, 134, 134, 138, 138, 160, 160, 166, 166, 174, 174, 186, 186, 188, 188, 201, 201, 216, 216, 222, 222, 228, 228, 270, 270, 289, 289, 300, 300, 308, 308, 316, 316, 332, 332, 345, 345, 354, 354, 408, 408, 428, 428, 431, 431, 439, 439, 459, 459, 474, 474, 492, 492, 643, 643, 647, 647, 669, 669, 744, 744, 764, 764, 789, 789]}, "dispersion_cm-1": {"(ζ, 0, 0)": {"ζ = 0": [0, 0, 0, 37, 37, 41, 45, 45, 47, 47, 67, 85, 86, 87, 96, 98, 99, 99, 102, 108, 108, 117, 117, 118, 123, 127, 127, 133, 133, 146, 147, 150, 151, 163, 172, 173, 173, 176, 177, 177, 182, 203, 203, 219, 226, 231, 249, 252, 270, 288, 292, 292, 298, 300, 301, 303, 303, 308, 308, 333, 336, 336, 348, 370, 372, 395, 421, 422, 422, 427, 432, 432, 432, 432, 495, 523, 524, 592, 637, 637, 640, 642, 642, 645, 645, 751, 759, 794, 799, 807], "ζ = 1/4*": [25, 38, 43, 43, 52, 56, 57, 61, 66, 71, 74, 81, 82, 84, 87, 94, 95, 99, 102, 103, 108, 113, 117, 118, 122, 124, 124, 127, 139, 141, 145, 152, 155, 163, 168, 175, 178, 184, 187, 193, 195, 201, 207, 215, 222, 226, 241, 244, 270, 272, 288, 294, 297, 299, 303, 306, 312, 320, 321, 337, 337, 342, 342, 362, 404, 410, 418, 419, 432, 432, 434, 435, 439, 445, 480, 509, 510, 511, 639, 643, 643, 646, 652, 666, 704, 751, 760, 782, 790, 801], "ζ = 1/2": [17, 27, 39, 57, 59, 63, 65, 67, 70, 70, 73, 80, 80, 84, 84, 88, 90, 92, 96, 102, 106, 108, 117, 117, 123, 129, 135, 136, 145, 146, 156, 160, 165, 165, 173, 181, 181, 182, 188, 191, 192, 208, 212, 216, 223, 226, 227, 228, 270, 271, 284, 293, 299, 300, 301, 302, 323, 323, 332, 332, 340, 347, 354, 354, 408, 409, 428, 429, 431, 431, 437, 441, 455, 464, 469, 476, 489, 494, 642, 645, 646, 649, 660, 682, 734, 749, 764, 766, 784, 794]}, "(ζ, ζ, 0)": {"ζ = 0": [0, 0, 0, 37, 37, 41, 45, 45, 47, 47, 67, 85, 86, 87, 96, 98, 99, 99, 102, 108, 108, 117, 117, 118, 123, 127, 127, 133, 133, 146, 147, 150, 151, 163, 172, 173, 173, 176, 177, 177, 182, 203, 203, 219, 226, 231, 249, 252, 270, 288, 292, 292, 298, 300, 301, 303, 303, 308, 308, 333, 336, 336, 348, 370, 372, 395, 421, 422, 422, 427, 432, 432, 432, 432, 495, 523, 524, 592, 637, 637, 640, 642, 642, 645, 645, 751, 759, 794, 799, 807], "ζ = 1/3*": [24, 36, 36, 38, 61, 61, 68, 68, 70, 70, 76, 77, 77, 79, 88, 88, 89, 89, 95, 95, 111, 118, 118, 131, 133, 133, 135, 138, 138, 146, 159, 160, 160, 170, 180, 180, 188, 189, 189, 190, 190, 200, 212, 220, 220, 225, 225, 229, 275, 275, 289, 298, 298, 302, 304, 307, 319, 319, 330, 330, 351, 351, 352, 355, 386, 386, 429, 435, 435, 436, 445, 445, 461, 461, 469, 469, 486, 486, 649, 649, 654, 654, 655, 677, 747, 751, 751, 768, 784, 784], "ζ = 1/2": [17, 27, 39, 57, 59, 63, 65, 67, 70, 70, 73, 80, 80, 84, 84, 88, 90, 92, 96, 102, 106, 108, 117, 117, 123, 129, 135, 136, 145, 146, 156, 160, 165, 165, 173, 181, 181, 182, 188, 191, 192, 208, 212, 216, 223, 226, 227, 228, 270, 271, 284, 293, 299, 300, 301, 302, 323, 323, 332, 332, 340, 347, 354, 354, 408, 409, 428, 429, 431, 431, 437, 441, 455, 464, 469, 476, 489, 494, 642, 645, 646, 649, 660, 682, 734, 749, 764, 766, 784, 794]}, "(0, 0, ζ)": {"ζ = 0": [0, 0, 0, 37, 37, 41, 45, 45, 47, 47, 77, 85, 87, 96, 98, 98, 98, 99, 99, 108, 108, 117, 117, 118, 123, 123, 127, 127, 133, 133, 147, 147, 150, 163, 172, 173, 173, 177, 177, 182, 182, 194, 203, 203, 219, 229, 249, 252, 270, 288, 292, 292, 298, 298, 303, 303, 308, 308, 333, 333, 336, 336, 348, 360, 370, 372, 421, 421, 422, 422, 432, 432, 432, 432, 523, 524, 592, 592, 637, 637, 640, 640, 642, 642, 645, 645, 786, 794, 799, 807], "ζ = 1/4*": [14, 14, 22, 38, 38, 40, 40, 41, 49, 49, 77, 85, 87, 94, 97, 97, 97, 97, 98, 110, 111, 111, 117, 117, 124, 124, 127, 127, 135, 135, 145, 145, 155, 162, 172, 172, 173, 173, 175, 188, 188, 192, 201, 201, 219, 225, 251, 252, 273, 286, 293, 293, 298, 298, 304, 304, 307, 307, 334, 334, 336, 336, 350, 358, 371, 372, 421, 421, 422, 422, 432, 432, 432, 432, 523, 524, 592, 592, 637, 637, 639, 639, 643, 643, 645, 645, 786, 792, 801, 806], "ζ = 1/2": [27, 27, 27, 27, 37, 37, 46, 46, 46, 46, 80, 80, 91, 91, 96, 96, 96, 96, 101, 101, 114, 114, 114, 114, 125, 125, 125, 125, 140, 140, 140, 140, 160, 160, 172, 172, 172, 172, 185, 185, 196, 196, 196, 196, 219, 219, 252, 252, 280, 280, 295, 295, 295, 295, 305, 305, 305, 305, 335, 335, 335, 335, 354, 354, 372, 372, 421, 421, 421, 421, 432, 432, 432, 432, 524, 524, 592, 592, 638, 638, 638, 638, 644, 644, 644, 644, 789, 789, 804, 804]}}, "density_of_states": {"bin_width_cm-1": 50, "percent_of_modes": [5, 17, 13, 12, 7, 6, 10, 3, 9, 4, 1, 0, 4, 3, 2, 4, 0]}, "mean_frequency_cm-1": 288, "mean_frequency_by_element_cm-1": {"Ba": 91, "Sr": 161, "Nb": 254, "O": 375}, "debye_temperature_of_the_mean_frequency_K": 552, "widest_gap_cm-1": 45, "branch_groups": [{"branches": 48, "range_cm-1": [0, 252], "kinetic_energy_percent": {"Ba": 37, "O": 35, "Nb": 16, "Sr": 12}}, {"branches": 30, "range_cm-1": [270, 592], "kinetic_energy_percent": {"O": 88, "Nb": 11}}, {"branches": 12, "range_cm-1": [637, 807], "kinetic_energy_percent": {"O": 90}}], "zero_point_energy_meV_per_atom": 53.5, "vibrational_free_energy_meV_per_atom": {"50 K": 53, "100 K": 50, "200 K": 35, "298 K": 11, "600 K": -99, "1000 K": -303}, "vibrational_entropy_J_per_K_mol_atoms": {"50 K": 3.4, "100 K": 9.2, "200 K": 19.2, "298 K": 26.8, "600 K": 42.4, "1000 K": 54.7}, "isochoric_heat_capacity_J_per_K_mol_atoms": {"50 K": 5.7, "100 K": 11.2, "200 K": 17.5, "298 K": 20.5, "600 K": 23.6, "1000 K": 24.4}, "isochoric_specific_heat_at_298_K_J_per_g_K": 0.371, "mean_on_site_force_constant_N_per_m": {"Ba": 89, "Sr": 154, "Nb": 531, "O": 172}, "rms_displacement_along_one_axis_at_298_K_Å": {"Ba": 0.113, "Sr": 0.084, "Nb": 0.084, "O": 0.13}, "rms_displacement_along_one_axis_at_0_K_Å": {"Ba": 0.041, "Sr": 0.038, "Nb": 0.035, "O": 0.067}, "rms_displacement_by_axis_at_298_K_Å": {"Ba": {"c": 0.134, "perpendicular to c": 0.101}, "Sr": {"c": 0.075, "perpendicular to c": 0.087}, "Nb": {"c": 0.09, "perpendicular to c": 0.082}, "O": {"c": 0.147, "perpendicular to c": 0.12}}}, "ground_state": {"method": "r²SCAN", "program": "dft", "energy_above_hull_meV_per_atom": 0, "magnetic_order": "none"}, "notes_on_the_results": {"notes": ["The optical frequencies at Γ are without the shift of the longitudinal modes, which takes none above the highest.", "The zone's boundary is listed only where a wave doubles the cell. The softest mode there has 64% of its kinetic energy on Ba, 15% on O and 13% on Nb, and moves the atoms mostly along c."]}, "run_times": {"this_property": ["r²SCAN single point (30 atoms, 32 k-points): 25 s on 4 vCPUs (AMD EPYC).", "r²SCAN single point, 75 runs: from 13 s (30 atoms, 32 k-points) to 99 s (60 atoms, 16 k-points) on 16 vCPUs, summing to 47 min.", "r²SCAN DFPT permittivity and Born charges with their ground state (30 atoms, 32 k-points, further k-points of its own for the field's response): 4 s on one H100 GPU.", "phonopy, phonon spectrum and thermal properties from given force constants (30 atoms): 7 s on 4 vCPUs (AMD EPYC).", "phonopy, phonon density of states from given force constants (30 atoms): 3 s on 4 vCPUs (AMD EPYC).", "phonopy, phonon dispersion from given force constants (30 atoms): 2 s on 4 vCPUs (AMD EPYC).", "Together these used 13 vCPU-hours and 4 s of an H100."]}}